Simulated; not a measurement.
{"series": "Added Cl atoms in amorphous In–Ga oxide (In:Ga = 1:1)", "what_changes": "the site", "about": "These values are gathered from the members' own records, and the series may have further members that aren't given here. A pair of members is compared in the methods that have both. The methods disagree on it if two put it in opposite orders, each by more than any stated margin, and it's otherwise too close to tell if one is within that margin. Signs are counted likewise. A percentage is null where the mean size is within the margin. Agreement between methods doesn't show that they're right.", "quantities": [{"quantity": "the formation energy at charge −1, in eV", "methods_and_checks": ["Plane-wave PAW DFT in our DFT code, in periodic amorphous cells of about 72 metal atoms that a learned potential quenched and r²SCAN relaxed. r²SCAN found the structures, and the hybrids are single points there. DD-PBE0 has 1/ε∞ of exact exchange, and HISS is a double range-separated hybrid. Each site is an O that was chosen at random, apart from its cell's others. \"HSE06, relaxed\" is no single point, but has each structure converged again in HSE06. At each charge DFT relaxed starting structures about the site. Where a first round of those gave a form of the wanted sort, with an even number of electrons, a learned potential proposed more. The lowest form of that sort was taken, which needn't be the lowest in the cell. Where hops were searched, it then settled, step by step, into any lower minimum that it reaches with its charge kept, either over less than 0.2 eV or, if that minimum is no hop away, by a way no higher than its lowest hop. The film wasn't annealed about it. Only the ion Cl⁻ was searched, between the film's atoms or in the place of an O that it pushes out. The first starts lay within about 3.5 Å of the chosen O, and were followed wherever they relaxed to. A formation energy has the Fermi level at the same method's conduction edge, counts Cl from ½Cl₂ at rest, and has Kumagai and Oba's correction for a charge's images. A site that has no such form, as one that traps nothing, has no value. At 30 sites of ten such defects in three compositions, r²SCAN's search was repeated with up to twice the starts and other random shakes. Of their 55 forms, 51 kept their energy within 0.05 eV. The other four differed by 0.3 to 0.5 eV (20 to 35% of r²SCAN's mean gap), two each way, so a search can miss a lower form. In cells four times as large, relaxed again in r²SCAN at the lower cutoff and with no new search, 55 formation energies moved by 0.13 eV, and 39 levels by 0.12 (root mean squares; both about 9% of that gap). Those of charged added O, of two holes and of two trapped electrons moved by up to 0.5. At the same structures, 16 r²SCAN levels differed in VASP by 0.04 eV, and 47 formation energies by 0.08 (root mean squares; 3 and 6% of that gap). No energy or level of this defect in an amorphous film was compared with a measurement, so those and their trends with composition are unchecked. In crystals, the enthalpies of making ZnCl₂, GaCl₃ and InCl₃ from their metals' oxides and Cl₂, with O₂ given off, were compared with measured ones, at 298 K and with r²SCAN's harmonic modes. HSE06's were 0.06 eV off for each Cl (a root mean square; 25% of these small enthalpies), within our bar of 0.2 eV, r²SCAN's 28%, DD-PBE0's 24% and HISS's 9%. HSE06's changes between metals were off by 12% of the measured changes, within our bar of 50%. None has dispersion, which would lower these open crystals, so errors may cancel there. HSE06's gap of amorphous InGaZnO₄ is 21% under measured ones, and DD-PBE0's and HISS's are 8 to 9% over."], "members": [{"member": "cell 1, site 140", "note": "Its own metals are In3.", "r²SCAN": -0.82, "HSE06": -0.73, "DD-PBE0": -1.19, "HISS": -1.37, "HSE06, relaxed": -0.79}, {"member": "cell 2, site 133", "note": "Its own metals are InGa2.", "r²SCAN": -0.6, "HSE06": -0.53, "DD-PBE0": -0.98, "HISS": -1.11, "HSE06, relaxed": -0.58}, {"member": "cell 3, site 111", "note": "Its own metals are In2.", "r²SCAN": -0.31, "HSE06": -0.08, "DD-PBE0": -0.52, "HISS": -0.61, "HSE06, relaxed": -0.14}, {"member": "cell 4, site 131", "note": "Its own metals are In2Ga.", "r²SCAN": -0.9, "HSE06": -0.79, "DD-PBE0": -1.26, "HISS": -1.43, "HSE06, relaxed": -0.82}, {"member": "cell 5, site 122", "note": "Its own metals are In2. A form of it settled lower while its hops were searched.", "r²SCAN": -0.1, "HSE06": 0.04, "DD-PBE0": -0.42, "HISS": -0.59, "HSE06, relaxed": 0.01}, {"member": "cell 6, site 79", "note": "Its own metals are In3.", "r²SCAN": -0.62, "HSE06": -0.55, "DD-PBE0": -1.03, "HISS": -1.26, "HSE06, relaxed": -0.58}, {"member": "cell 7, site 116", "note": "Its own metals are In2. A form of it settled lower while its hops were searched.", "r²SCAN": -0.71, "HSE06": -0.64, "DD-PBE0": -1.13, "HISS": -1.38, "HSE06, relaxed": -0.67}, {"member": "cell 8, site 73", "note": "Its own metals are InGa.", "r²SCAN": -0.5, "HSE06": -0.33, "DD-PBE0": -0.79, "HISS": -0.9, "HSE06, relaxed": -0.36}], "agreement": {"margin": 0.05, "all methods": {"on_each_member's_sign": {"agree": 7, "disagree": 0, "too_close_to_tell": 1}, "on_each_pair's_order": {"agree": 23, "disagree": 0, "too_close_to_tell": 5}}, "HSE06 against r²SCAN": {"on_each_member's_sign": {"agree": 7, "disagree": 0, "too_close_to_tell": 1}, "on_each_pair's_order": {"agree": 27, "disagree": 0, "too_close_to_tell": 1}, "mean_difference": 0.119, "mean_absolute_difference_as_percent_of_the_mean_size": 20.8, "mean_absolute_difference_in_changes_between_members_as_percent_of_their_mean_size": 21.0}, "DD-PBE0 against r²SCAN": {"on_each_member's_sign": {"agree": 8, "disagree": 0}, "on_each_pair's_order": {"agree": 27, "disagree": 0, "too_close_to_tell": 1}, "mean_difference": -0.345, "mean_absolute_difference_as_percent_of_the_mean_size": 60.5, "mean_absolute_difference_in_changes_between_members_as_percent_of_their_mean_size": 25.7}, "HISS against r²SCAN": {"on_each_member's_sign": {"agree": 8, "disagree": 0}, "on_each_pair's_order": {"agree": 24, "disagree": 0, "too_close_to_tell": 4}, "mean_difference": -0.511, "mean_absolute_difference_as_percent_of_the_mean_size": 89.7, "mean_absolute_difference_in_changes_between_members_as_percent_of_their_mean_size": 45.3}, "HSE06, relaxed against r²SCAN": {"on_each_member's_sign": {"agree": 7, "disagree": 0, "too_close_to_tell": 1}, "on_each_pair's_order": {"agree": 26, "disagree": 0, "too_close_to_tell": 2}, "mean_difference": 0.0788, "mean_absolute_difference_as_percent_of_the_mean_size": 13.8, "mean_absolute_difference_in_changes_between_members_as_percent_of_their_mean_size": 21.0}}}, {"quantity": "the barrier of the lowest hop found at charge −1 (Cl moves to another place), in eV", "methods_and_checks": ["Plane-wave PAW DFT in our DFT code, in periodic amorphous cells of about 72 metal atoms that a learned potential quenched and r²SCAN relaxed. r²SCAN found the structures, and the hybrids are single points there. DD-PBE0 has 1/ε∞ of exact exchange, and HISS is a double range-separated hybrid. Each site is an O that was chosen at random, apart from its cell's others. \"HSE06, relaxed\" is no single point, but has each structure converged again in HSE06. At each charge DFT relaxed starting structures about the site. Where a first round of those gave a form of the wanted sort, with an even number of electrons, a learned potential proposed more. The lowest form of that sort was taken, which needn't be the lowest in the cell. Where hops were searched, it then settled, step by step, into any lower minimum that it reaches with its charge kept, either over less than 0.2 eV or, if that minimum is no hop away, by a way no higher than its lowest hop. The film wasn't annealed about it. Only the ion Cl⁻ was searched, between the film's atoms or in the place of an O that it pushes out. The first starts lay within about 3.5 Å of the chosen O, and were followed wherever they relaxed to. A hop moves the defect by over 1.5 Å, or changes which anions are bonded to each other. It keeps its charge all the way, and in r²SCAN has a barrier back of at least 0.15 eV. Ways on which the charge leaves for a band weren't aimed at, and don't count. A move of under 2.5 Å counts only if the ion both loses a metal and gains one. Changing places with an O was hardly searched. A hop may only cross the void that it's in, and leaving that can take several times as much, so the lowest doesn't show how mobile it is. A hop's barrier is r²SCAN's highest saddle over the start, with no zero-point energy or correction for images. Where it has several, those within 0.1 eV of that one were tested too, and some lower ones, as where its prefactor is large. Its rate adds the waiting time over any of them that lengthens the wait by a quarter or more in some method. An untested one may still be the slowest. A rate is along that one way, and counts no time in any minimum but the start. A hop's end may fall further. A single hop may be undone, so these aren't the activation energies of diffusion. A hop is a site's lowest of its sort in r²SCAN, even where the defect would sooner ionise. A site has no value where none of that sort was converged, and may have none where its search suggests a lower one, so those that have one needn't be typical. Nor has it one in a method in which the hop is shallow, with a filled level at its start or a counted saddle over the conduction edge or within 0.3 eV of it. Of a site's hops that end with the same sort of bonds among anions, only the lowest counts, and none does where a lower way was left unjoined. At 14 sites of seven such defects in two compositions, r²SCAN's search was repeated with about twice the starts and paths. Two, of F and Cl in an O's place, found lower starts and hadn't ended. Of the others' 14 lowest barriers, eight stayed within 0.05 eV, and six fell, by 3 to 23%, so a lower hop is often missed. Converged again in cells four times as large, in r²SCAN at the lower cutoff, 13 barriers moved by 0.06 eV (root mean square; 4% of their mean), and one of them by about 20%. Another, which moves 26 atoms, didn't converge there. At the same structures, 94 r²SCAN barriers, none of them O₂'s, differed in VASP by 0.05 eV (root mean square; 4% of their mean), and the oxide ion's by 9%. Against the RPA at the same structures, 131 barriers of F, Cl, N₂ and the oxide ion differed by 8% in r²SCAN, 4% in HSE06, 5% in DD-PBE0 and 14% in HISS (root mean squares, over their mean of 1.3 eV). These defects' prefactors weren't tested, and nor was the harmonic approximation. We know of no measured barrier or rate that is surely this defect's, so these values are unchecked."], "members": [{"member": "cell 1, site 140", "note": "Its own metals are In3.", "r²SCAN": 2.0, "HSE06": 1.96, "DD-PBE0": 1.96, "HISS": 2.02, "HSE06, relaxed": 1.96}, {"member": "cell 2, site 133", "note": "Its own metals are InGa2.", "r²SCAN": 1.29, "HSE06": 1.35, "DD-PBE0": 1.38, "HISS": 1.59}, {"member": "cell 3, site 111", "note": "Its own metals are In2.", "r²SCAN": 1.83, "HSE06": 1.7, "DD-PBE0": 1.69, "HISS": 1.62, "HSE06, relaxed": 1.74}, {"member": "cell 4, site 131", "note": "Its own metals are In2Ga.", "r²SCAN": 2.55, "HSE06": 2.61, "DD-PBE0": 2.63, "HISS": 2.78, "HSE06, relaxed": 2.59}, {"member": "cell 5, site 122", "note": "Its own metals are In2. It starts from a lower form than the first search's, into which it settled.", "r²SCAN": 1.06, "HSE06": 1.1, "DD-PBE0": 1.14, "HISS": 1.33, "HSE06, relaxed": 1.09}, {"member": "cell 6, site 79", "note": "Its own metals are In3.", "r²SCAN": 1.26, "HSE06": 1.41, "DD-PBE0": 1.47, "HISS": 1.73, "HSE06, relaxed": 1.41}, {"member": "cell 7, site 116", "note": "Its own metals are In2. It starts from a lower form than the first search's, into which it settled.", "r²SCAN": 0.31, "HSE06": 0.42, "DD-PBE0": 0.44, "HISS": 0.56, "HSE06, relaxed": 0.41}, {"member": "cell 8, site 73", "note": "Its own metals are InGa.", "r²SCAN": 1.17, "HSE06": 1.16, "DD-PBE0": 1.17, "HISS": 1.22}], "agreement": {"margin": 0.05, "all methods": {"on_each_member's_sign": {"agree": 8, "disagree": 0}, "on_each_pair's_order": {"agree": 24, "disagree": 2, "too_close_to_tell": 2}}, "HSE06 against r²SCAN": {"on_each_member's_sign": {"agree": 8, "disagree": 0}, "on_each_pair's_order": {"agree": 27, "disagree": 0, "too_close_to_tell": 1}, "mean_difference": 0.03, "mean_absolute_difference_as_percent_of_the_mean_size": 5.2, "mean_absolute_difference_in_changes_between_members_as_percent_of_their_mean_size": 13.1}, "DD-PBE0 against r²SCAN": {"on_each_member's_sign": {"agree": 8, "disagree": 0}, "on_each_pair's_order": {"agree": 26, "disagree": 0, "too_close_to_tell": 2}, "mean_difference": 0.0512, "mean_absolute_difference_as_percent_of_the_mean_size": 6.7, "mean_absolute_difference_in_changes_between_members_as_percent_of_their_mean_size": 15.9}, "HISS against r²SCAN": {"on_each_member's_sign": {"agree": 8, "disagree": 0}, "on_each_pair's_order": {"agree": 24, "disagree": 2, "too_close_to_tell": 2}, "mean_difference": 0.173, "mean_absolute_difference_as_percent_of_the_mean_size": 15.7, "mean_absolute_difference_in_changes_between_members_as_percent_of_their_mean_size": 30.5}, "HSE06, relaxed against r²SCAN": {"on_each_member's_sign": {"agree": 6, "disagree": 0}, "on_each_pair's_order": {"agree": 15, "disagree": 0}, "mean_difference": 0.0317, "mean_absolute_difference_as_percent_of_the_mean_size": 5.0, "mean_absolute_difference_in_changes_between_members_as_percent_of_their_mean_size": 11.2}}}]}